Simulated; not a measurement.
{"formula": "Cs3NaPt2(CN)8·3H2O", "space_group": "C2/c", "property": "orbital make-up of the electronic states", "method": {"name": "r²SCAN+rVV10, with Löwdin's projections of the states", "program": "our DFT code", "known_error": "In our tests on 61 crystals, our DFT code and VASP agreed within 0.05 eV on a centre and 1 point on a share nine times in ten, but another choice of orbitals often changes a share by 10 to 60% of itself, and typically moves a centre by 0.1 eV, or by 0.3 for an early metal's d and 0.7 for a metal's p."}, "notes": ["Our DFT code projects the states on free atoms' orbitals, made orthogonal by Löwdin's method, and our own script averages over energy, so counts and shares are approximate.", "A shell's centre is the mean energy of the middle 80% of its filled states, over all its element's atoms, and its marks are the means around their 10% and 90% points. Its count includes its share of the bonds, so a formally empty shell has one too.", "What a shell has below the lowest energy that is counted, as in the 2s bands of N, O and F, is left out, so its count can be short.", "Energies are from the valence-band top, and states are counted down to −12 eV, or −17 for Cs 5p. A shell may have gaps between its marks, so its centre is a mean and needn't be a level. Weight in a distant band can pull a mark far out, and the centre too.", "The shares of the highest filled and the lowest empty state are means over any states that are degenerate with them. Those within 0.3 eV can differ, since a flatter band nearby can outweigh that state.", "The rest of the states lies in shells that aren't named, such as most elements' outer s, or in no orbital, as between the atoms. Most metals' empty p shells aren't projected on, so their neighbours' counts and shares take in part of that weight.", "The empty d shell of Cs isn't projected on, so the other atoms' shares take in part of that weight.", "These states are calculated without spin–orbit coupling, which would split Cs 5p and Pt 5d.", "The remaining notes are on the crystal's structure and ground state.", "In our tests on compounds of Rh, Ir, Pd, Pt or Au with oxygen or a halogen, the gap in r²SCAN+rVV10 was typically 30 to 50% narrower than HSE06's, which may itself be too wide.", "With spin–orbit coupling a gap in r²SCAN+rVV10 is usually too narrow, so it needn't be nearer the real one than the gap without."], "caution": "The crystal's structure or ground state is in some doubt; see the notes after the results.", "values": {"filled_shells": {"Cs 5p": {"electrons_per_atom": 6.0, "centre_eV": -6.81, "lower_mark_eV": -7.2, "upper_mark_eV": -5.5}, "Pt 5d": {"electrons_per_atom": 8.6, "centre_eV": -2.96, "lower_mark_eV": -7.6, "upper_mark_eV": -1.0}, "C 2p": {"electrons_per_atom": 2.6, "centre_eV": -3.96, "lower_mark_eV": -7.7, "upper_mark_eV": -2.3}, "O 2p": {"electrons_per_atom": 5.0, "centre_eV": -4.16, "lower_mark_eV": -8.0, "upper_mark_eV": -1.8}, "N 2p": {"electrons_per_atom": 3.6, "centre_eV": -3.13, "lower_mark_eV": -5.2, "upper_mark_eV": -1.6}, "H 1s": {"electrons_per_atom": 0.4, "centre_eV": -7.49, "lower_mark_eV": -8.1, "upper_mark_eV": -4.6}}, "shares_within_0.3_eV_of_the_valence_band_top_percent": {"Pt 5d": 75, "C 2p": 4, "N 2p": 2, "the rest": 18}, "shares_within_0.3_eV_of_the_conduction_band_bottom_percent": {"N 2p": 39, "C 2p": 34, "Pt 5d": 1, "the rest": 25}, "shares_of_the_highest_filled_state_percent": {"Pt 5d": 77, "C 2p": 4, "N 2p": 1, "the rest": 18}, "shares_of_the_lowest_empty_state_percent": {"N 2p": 39, "C 2p": 34, "H 1s": 1, "the rest": 26}}, "structure": {"cell": {"a": 17.397, "b": 6.99, "c": 18.158, "beta": 118.52}, "sites": [["Cs", "4e", 0, 0.0769, 0.25], ["Cs", "8f", 0.1208, 0.4845, 0.4825], ["Na", "4a", 0, 0, 0], ["Pt", "8f", 0.2421, 0.232, 0.7572], ["C", "8f", 0.1177, 0.2329, 0.6704], ["C", "8f", 0.1333, 0.2641, 0.1569], ["C", "8f", 0.2022, 0.2204, 0.8426], ["C", "8f", 0.2219, 0.2712, 0.3305], ["O", "4e", 0, 0.5038, 0.25], ["O", "8f", 0.1324, 0.0112, 0.4981], ["N", "8f", 0.044, 0.2329, 0.6205], ["N", "8f", 0.0595, 0.2587, 0.1075], ["N", "8f", 0.1748, 0.2018, 0.8893], ["N", "8f", 0.2026, 0.2769, 0.3836], ["H", "8f", 0.0311, 0.4131, 0.7308], ["H", "8f", 0.1455, 0.0589, 0.9588], ["H", "8f", 0.189, 0.0518, 0.5421]], "relaxed_in": "r²SCAN+rVV10", "starting_structure": "a calculated one from the Materials Cloud three-dimensional crystals database, as copied in the data set Massive Atomic Diversity"}, "ground_state": {"method": "r²SCAN+rVV10", "program": "our DFT code", "energy_above_hull_meV_per_atom": 98, "magnetic_order": "none"}, "notes_on_the_results": {"notes": ["The highest energy at which Cs 5p holds most of the states is −6.56 eV, and the next band begins 0.45 eV above that.", "The remaining notes are on the crystal's structure and ground state.", "The ground state's band edges weren't searched for again with spin–orbit coupling, so its gap with that may be too wide."]}, "run_times": {"this_property": ["Our DFT code, r²SCAN+rVV10 single point with density of states (62 atoms, 4×4×4 k-mesh, 9×9×9 k-mesh for the density of states): 11 min on 16 vCPUs (Intel Xeon)."]}}